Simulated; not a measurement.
{"formula": "Na7Ga2P5", "space_group": "P2_1/m", "property": "electric field gradients and quadrupole couplings", "method": {"name": "r²SCAN", "program": "dft", "known_error": "In our tests on 74 crystals, 83 quadrupole couplings of various elements lay typically 10% from the measured ones, and within 25% four times in five, though small ones can be far off."}, "notes": ["The gradients are for atoms at rest. Vzz is the tensor's principal value of largest size. A coupling is the size of eQVzz/h, for the isotope's tabulated quadrupole moment Q (Stone, IAEA, INDC(NDS)-0833, 2021). A site's number counts its element's sites in the structure's order.", "The remaining notes are on the crystal's structure and ground state.", "The gap in r²SCAN is typically 20 to 30% too narrow, by our tests."], "caution": "Some of these results are doubtful; see the notes after them.", "structure": {"cell": {"a": 7.017, "b": 12.292, "c": 7.437, "beta": 118.03}, "sites": [["Na", "2e", 0.0661, 0.25, 0.2593], ["Na", "2e", 0.2536, 0.25, 0.8467], ["Na", "2e", 0.6167, 0.25, 0.4072], ["Na", "4f", 0.3076, 0.5783, 0.8847], ["Na", "4f", 0.3922, 0.075, 0.5832], ["Ga", "4f", 0.0864, 0.5869, 0.1699], ["P", "2e", 0.7103, 0.25, 0.8307], ["P", "4f", 0.027, 0.5878, 0.4668], ["P", "4f", 0.2672, 0.0759, 0.1436]], "relaxed_in": "r²SCAN", "starting_structure": "a guess, made by putting other elements into another crystal's structure, and relaxing or resizing it with learned potentials"}, "values": {"sites": {"Na1": {"Vzz_1e21_V_per_m2": 0.77, "asymmetry": 0.0, "isotope": "23Na", "quadrupole_coupling_size_MHz": 1.95, "highest_NQR_line_MHz": 0.973}, "Na2": {"Vzz_1e21_V_per_m2": 0.73, "asymmetry": 0.27, "isotope": "23Na", "quadrupole_coupling_size_MHz": 1.83, "highest_NQR_line_MHz": 0.927}, "Na3": {"Vzz_1e21_V_per_m2": 0.44, "asymmetry": 0.35, "isotope": "23Na", "quadrupole_coupling_size_MHz": 1.1, "highest_NQR_line_MHz": 0.561}, "Na4": {"Vzz_1e21_V_per_m2": -1.25, "asymmetry": 0.13, "isotope": "23Na", "quadrupole_coupling_size_MHz": 3.16, "highest_NQR_line_MHz": 1.58}, "Na5": {"Vzz_1e21_V_per_m2": -0.75, "asymmetry": 0.23, "isotope": "23Na", "quadrupole_coupling_size_MHz": 1.88, "highest_NQR_line_MHz": 0.948}, "Ga": {"Vzz_1e21_V_per_m2": 1.58, "asymmetry": 0.77, "Vzz_axis": "at 84° to its shortest bond (to P)", "isotope": "69Ga", "quadrupole_coupling_size_MHz": 6.52, "highest_NQR_line_MHz": 3.57}, "P1": {"Vzz_1e21_V_per_m2": -5.55, "asymmetry": 0.27}, "P2": {"Vzz_1e21_V_per_m2": 10.3, "asymmetry": 0.83}, "P3": {"Vzz_1e21_V_per_m2": -5.68, "asymmetry": 0.15}}}, "ground_state": {"method": "r²SCAN", "program": "dft", "energy_above_hull_meV_per_atom": 0, "magnetic_order": "none"}, "notes_on_the_results": {"notes": ["By Löwdin's projections, Ga's p orbital along the axis of Vzz holds 0.65 electrons, and the two across it 0.68 each on average. These counts move charge from anions to cations, so they compare only between sites with like neighbours, and to about 0.03 electron. In our tests an imbalance of under 0.2 electron followed the gradient poorly.", "Where the asymmetry is near 1, Vzz's sign and axis say little."]}, "run_times": {"this_property": ["r²SCAN single point with electric field gradients (28 atoms, 81 k-points): 20 s on 16 vCPUs (Intel Xeon).", "r²SCAN single point (28 atoms, 81 k-points): 28 s on 16 vCPUs (Intel Xeon).", "Together these used 13 vCPU-minutes."]}}